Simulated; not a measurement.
{"defect": "a vacancy of O", "passivant": "NH", "place": "5.6 Å into the amorphous SiO₂ from interface 1, strained Si₀.₇₅Ge₀.₂₅(001) under SiO₂", "stack": "SiO₂ on strained Si₀.₇₅Ge₀.₂₅(001)", "series": ["the passivants of one O vacancy (at O153, a vacancy of O) in a stack of SiO₂ on strained Si₀.₇₅Ge₀.₂₅(001), by the passivant", "NH at the O vacancy of amorphous SiO₂ in a stack of SiO₂ on strained Si₀.₇₅Ge₀.₂₅(001), by its depth at interface 1, strained Si₀.₇₅Ge₀.₂₅(001) under SiO₂"], "model": "The clean cell has 208 atoms and is 10.9 × 10.9 Å in the plane. It repeats 18 Å of Si₀.₇₅Ge₀.₂₅ and 12 Å of amorphous SiO₂, with no vacuum. In the plane the Si₀.₇₅Ge₀.₂₅ has r²SCAN's lattice constant of Si (a = 5.444 Å). The alloy is ordered, but its atoms that bond to the film's anions are all Si, and so are those that bear H. Its band edges are those of a 16-atom cell of another order, which in r²SCAN lay within 0.06 eV (about 10% of the gap) of the mean of six random 64-atom ones. The film is one small, fully bonded network of about 2.2 g/cm³, which stands in for the glass. The channel's atoms with one, two and three bonds to O number 2, 5 and 2 at interface 1, and 2, 5 and 0 at interface 2. The cell has the bonds of a model of SiO₂ on Si(001). That is one of 48 networks that were annealed by switching bonds under a model of springs, with six H atoms on chosen sorts of site. The learned potential PET-MAD relaxed the lowest, and r²SCAN chose among eight for a low energy, a clean gap, a small field in the channel and a usual density. The cell was aged until 47 anneals and pushes with PET-MAD proposed nothing that r²SCAN put 0.01 eV lower. r²SCAN then relaxed its atoms and its period. A real interface has many local structures, and this is only one. The disorder of so small a cell leaves a built-in field of about 0.5 V/nm in the film, in HSE06, which shifts its levels with depth. The alloy's order has two planes of pure Si and two of half Ge in turn, which a trend with depth will follow. The three planes beside interface 2 have no Ge.", "method": "Plane-wave PAW DFT in our DFT code, with waves that fade out about a cutoff of 510 eV and end at 561, the one k-point (¼, ¼, ¼) and 0.01 eV of Gaussian smearing. The meta-GGA r²SCAN and the screened hybrid HSE06 each relaxed all the atoms, at a fixed lattice. The learned potential PET-MAD, which knows no charge, relaxed 48 starts of the bare defect and 82 with the passivant, and proposed their forms. Rough neutral single points, and then the relaxed states' orbitals, suggested which charges could be stable with the Fermi level between about -1.6 and 2.5 eV on HSE06's scale below. No charge past ±4 was tried, nor past ±2 in a cell that differs from the clean one only by an O atom or an added H. r²SCAN relaxed the likeliest forms, and any that were built by rule, with the charge +2, +1 or 0 when bare and 0 with the passivant. In each charge that the bare defect or the passivated one held, it also relaxed any new form among the lowest two that another learned potential found from those forms and 32 or more distortions. For the bare and the passivated defect that search had two rounds, whose starts and forms are counted together, repeats included. The second had more and other distortions, and handed up to twice as many forms to r²SCAN. HSE06 relaxed the lowest of them, and further starts. Each charge's lowest state was then solved again with a free spin and a search for lower electronic states. A charge counts only if it stays at the defect, and its periodic images are removed by this study's own solution of Komsa and Pasquarello's model for layered dielectrics. The single points are only of the charges that HSE06 holds. So small a cell can't show a shallow level. A layer's band edges are calculated apart, in the same functional on a k-mesh, and lined up by the potential at its inner atoms. They are the bulk material's, and lack a thin layer's confinement, though a monolayer's are those of the lone sheet. A crystal's have r²SCAN's shift from spin–orbit coupling, which nothing else has, and a glass's lie in the tails of its bands. No energy has vibrations or temperature.", "known_errors": "Against 10 measured activation energies of H₂'s reaction with dangling bonds and of the H's loss, with zero-point terms, HSE06 was 0.35 eV off on average (16% of their size). That missed our marks, but beat predicting no change between like cases. The others' mean misses were: HISS 0.36 eV (17%), r²SCAN 0.39 eV (18%). At the Si and Ge of a channel, its barriers counted from H₂ in the gas were on average 0.33 eV too low (21%), and its energies to free an H atom 0.48 eV too high (18%). Some of the measured barriers count from H₂ dissolved in the oxide, which could move that first error by 0.1 eV (6%) either way. Those are all in Si, SiGe, SiC or SiO₂, and no other material's, passivant's or step's energy was checked. r²SCAN's anharmonic X–H stretches were on average 2.6% from 12 measured ones, some of them on free surfaces. That failed our check, as it did no better between like cases than predicting no change. Against 10 measured levels of dangling bonds at Si and SiC under SiO₂, HSE06 was 0.58 eV off on average (28% of the gap). That failed our check, as it did no better between like cases than predicting no change. On Si its +1/0 levels were on average 0.31 eV too low (28%), and its 0/−1 levels 0.13 eV too high (12%). On SiC those of a C adatom over a second-layer C, which may not be the measured centre, were 2.01 eV too high (62%). Against 46 measured levels of main-group defects in bulk crystals, placed in the middle of such stacks' channels, HSE06 gave a value for 43, and was 0.13 eV off on average (7% of the gap). That missed our marks, but beat predicting no change between like cases. Against 24 measured levels of transition metals placed likewise, HSE06 was 0.18 eV off on average (13% of the gap). That passed our check. Against 9 measured levels in insulators, which are less surely assigned, HSE06 gave a value for 7, and was 0.54 eV off on average (8% of the insulator's calculated gap), mostly too low. That missed our marks, but beat predicting no change between like cases. Against 36 measured valence offsets at insulators, HSE06 was 0.73 eV off on average (36% of their size), mostly too low. That missed our marks, but beat predicting no change between like cases. HSE06's isotropic hyperfine couplings were a median of 22% from 9 measured ones. That missed our marks, but beat predicting no change between like cases. A 4×4 k-mesh moved r²SCAN's formation energies of seven defects by up to 0.03 eV (about 1%) in a stack on Si that is 12 Å wide, and a Si vacancy's by 0.18 eV (about 5%) in one of 11 Å. The search for forms had one round unless the method says two, and it can miss a lower one, above all in a glass. After one round, a harder search put some charge over 0.1 eV lower in r²SCAN in 18 of 70 random defects, by 0.55 eV on average (19% of those formation energies) and up to 1.3. After two, a third round did so in 8 of 50 others, by 0.47 eV on average (23% of those formation energies) and up to 1.0. A state with fewer than two unpaired electrons had our DFT code's light search for lower electronic states, and its standard one lowered none of 180 such states. In 139 defects, VASP's r²SCAN levels on the same structures differed by 0.02 eV on average (0.8% of the first layer's HSE06 gap). In 73 cases drawn at random, a wider search from another seed found a passivated form over 0.1 eV lower in r²SCAN for 21, by up to 3.44 eV (74% of its binding energy). In 69 cases, VASP's r²SCAN binding energy on the same structures differed by 0.03 eV on average (0.5%).", "notes": ["Bare: Other charges were tried only in r²SCAN, which gave none that HSE06 took up. This cell can't show a shallow level.", "Bare: The defect may have further levels in its own layer's wider gap, since a charge whose orbital lies in the bands of Si₀.₇₅Ge₀.₂₅ can't be kept on it here.", "With the passivant: No other charge was run, as no form had an orbital at the defect that could take one in that range. This cell can't show a shallow level.", "With the passivant: The defect may have further levels in its own layer's wider gap, since a charge whose orbital lies in the bands of Si₀.₇₅Ge₀.₂₅ can't be kept on it here."], "conventions": "Edges, levels and orbitals count from each functional's own valence edge of Si₀.₇₅Ge₀.₂₅, where that layer comes nearest to the bare defect. A built-in field makes that edge vary with depth, which moves any energy that changes the charge. A binding energy is what it takes to remove the passivant, and a reaction energy is negative where passivation gives energy off. An energy at an edge or at mid-gap has the Fermi level there in Si₀.₇₅Ge₀.₂₅, and each defect in its lowest held charge. Atoms keep their numbers in the clean stack, added ones follow those, and z runs across the layers. Each near atom is at its periodic image nearest the defect, so a bond may cross the cell's edge. An IAO charge is an atom's charge in our DFT code's intrinsic atomic orbitals.", "band_edges_eV": {"HSE06": {"Si₀.₇₅Ge₀.₂₅": {"valence": 0.0, "conduction": 0.91}, "amorphous SiO₂": {"valence": -4.08, "conduction": 3.4}}, "HISS": {"Si₀.₇₅Ge₀.₂₅": {"valence": 0.0, "conduction": 1.17}, "amorphous SiO₂": {"valence": -4.6, "conduction": 3.95}}, "TASK": {"Si₀.₇₅Ge₀.₂₅": {"valence": 0.0, "conduction": 0.84}, "amorphous SiO₂": {"valence": -3.87, "conduction": 4.62}}, "r²SCAN": {"Si₀.₇₅Ge₀.₂₅": {"valence": 0.0, "conduction": 0.57}, "amorphous SiO₂": {"valence": -3.47, "conduction": 2.9}}, "G₀W₀ from HSE06, in the bulk crystal, on HSE06's scale, with no like correction to the defect's levels": {"known_error": "G₀W₀'s edges aren't shown to be better than the hybrids'. It has no vertex terms or vibrations, its gap of Si is 1.41 eV, or 26% over the 1.12 measured at room temperature, and a start from r²SCAN made seven crystals' gaps 6 to 15% narrower.", "Si₀.₇₅Ge₀.₂₅": {"valence": -0.55, "conduction": 0.63}}}, "binding_energy_eV": {"against a free NH radical": {"with both in charge 0": {"HSE06": 6.82, "HISS": 7.13, "r²SCAN": 6.89}, "at the valence edge": {"HSE06": 6.82, "HISS": 7.13, "r²SCAN": 6.89}, "at mid-gap": {"HSE06": 6.82, "HISS": 7.13, "r²SCAN": 6.89}, "at the conduction edge": {"HSE06": 6.82, "HISS": 7.13, "r²SCAN": 6.89}}}, "reaction_energy_at_mid-gap_eV": {"exchanging atoms with N₂ molecules and H₂ molecules": {"HSE06": -3.36, "HISS": -3.83, "r²SCAN": -3.44}, "from NH₃, giving off H₂": {"HSE06": -2.25, "HISS": -2.6, "r²SCAN": -2.45}}, "effect on the gap of Si₀.₇₅Ge₀.₂₅": {"bare, it is neutral across the gap; with the passivant, it is neutral across the gap": ["HSE06", "HISS", "r²SCAN"]}, "lowest_held_charges_as_the_Fermi_level_rises_through_that_gap": {"bare": {"HSE06": ["0"], "HISS": ["0"], "TASK": ["0"], "r²SCAN": ["0"]}, "passivated": {"HSE06": ["0"], "HISS": ["0"], "r²SCAN": ["0"]}}, "charge_transition_levels_eV": {"bare": "No deep level was found.", "passivated": "No deep level was found."}, "agreement_of_the_functionals": {"spread_of_the_binding_energy_at_mid-gap": "0.31 eV, or 5% of HSE06's binding energy", "all_give_the_reaction_with_the_elements_one_sign": true, "all_give_one_effect_on_the_gap": true}, "bare_at_mid-gap_in_HSE06": [{"charge": "0", "net_spin_moment_mu_B": 0, "atoms": [{"atom": "Si118", "bonds_angstrom": {"O176": 1.612, "O194": 1.644, "O159": 1.651, "Si137": 2.52}, "bond_angles_degrees": [105.8, 106.0, 107.3, 107.6, 107.8, 121.7], "iao_charge": 1.4, "iao_charge_in_the_clean_stack": 1.86}, {"atom": "Si137", "bonds_angstrom": {"O198": 1.631, "O193": 1.637, "O201": 1.648, "Si118": 2.52}, "bond_angles_degrees": [102.2, 102.5, 109.4, 109.5, 112.9, 120.2], "iao_charge": 1.4, "iao_charge_in_the_clean_stack": 1.85}], "distances_across_the_defect_angstrom": {"Si118–Si137": 2.52}, "new_bonds_angstrom": {"Si118–Si137": 2.52}, "largest_move_of_a_host_atom_angstrom": {"within 5 Å": 0.43, "beyond": 0.41}, "included_correction_for_periodic_images_eV": 0.0}], "passivated_in_HSE06": [{"charge": "0", "net_spin_moment_mu_B": 0, "atoms": [{"atom": "N209", "bonds_angstrom": {"H210": 1.02, "Si137": 1.711, "Si118": 1.713}, "bond_angles_degrees": [106.9, 107.8, 145.2], "iao_charge": -1.08}, {"atom": "H210", "bonds_angstrom": {"N209": 1.02}, "iao_charge": 0.33}], "new_bonds_angstrom": {"Si118–N209": 1.71, "Si137–N209": 1.71, "N209–H210": 1.02}, "largest_move_of_a_host_atom_angstrom": {"within 5 Å": 0.35, "beyond": 0.25}, "included_correction_for_periodic_images_eV": 0.0, "near_atoms_angstrom": {"N209": [-0.14, -0.42, 0.26], "H210": [0.14, 0.42, -0.26], "Si118": [0.57, -0.29, 1.81], "Si137": [-1.04, -1.42, -0.8], "O176": [2.07, 0.27, 1.62], "O201": [-0.42, -1.28, -2.3], "O179": [1.2, 2.13, -1.35], "O198": [-2.55, -0.86, -0.98], "O159": [-0.12, 0.82, 2.78], "O193": [-1.09, -2.94, -0.24], "O194": [0.6, -1.74, 2.57], "Si134": [2.78, 1.86, -1.6], "Si121": [3.52, 0.56, 1.05], "O145": [3.49, 1.58, -0.2], "Si122": [0.46, 3.58, -1.35], "O206": [-3.19, 1.65, -1.41], "O169": [-1.09, 3.33, -1.63], "O204": [2.88, 0.57, -2.57], "O163": [-0.92, 3.24, 2.0]}}], "hydrogen's_vibrations_in_r²SCAN": {"charge": "0", "stretches_with_only_that_bond's_atoms_moving_per_cm": [{"bond": "N209–H210", "length_angstrom": 1.022, "with_H": {"harmonic": 3420, "anharmonic_fundamental": 3266}, "with_D": {"harmonic": 2499, "anharmonic_fundamental": 2416}}]}, "run_times": ["r²SCAN relaxation in our DFT code, 9 runs (207 to 208 atoms): 37 to 365 s each on 16 vCPUs (AMD EPYC, AMD EPYC 9755, Intel Xeon).", "search of the defect's forms with the learned potential PET-MAD, 5 runs (207 to 209 atoms): 130 to 476 s each on 16 vCPUs (AMD EPYC, Intel Xeon).", "r²SCAN single point with a search for lower states in our DFT code, 2 runs (207 to 208 atoms): 95 to 97 s each on 16 vCPUs (AMD EPYC).", "r²SCAN rough single points on the proposed forms in our DFT code, 8 runs (207 to 209 atoms): 33 to 105 s each on 16 vCPUs (AMD EPYC, AMD EPYC 9755).", "relaxations with a learned potential, and not DFT, 5 runs (207 to 209 atoms): 4 to 16 s each on one shared H100.", "HSE06 relaxation in our DFT code, 2 runs (207 to 208 atoms): 221 to 366 s each on 16 vCPUs (AMD EPYC, AMD EPYC 9755).", "HSE06 single point with a search for lower states in our DFT code, 2 runs (208 to 209 atoms): 31 to 34 s each on one H100.", "HSE06 single point with a search for lower states in our DFT code (207 atoms): 554 s on 32 vCPUs (AMD EPYC).", "HISS single point with a search for lower states in our DFT code (207 atoms): 1,538 s on 32 vCPUs (Intel Xeon).", "HISS single point with a search for lower states in our DFT code (208 atoms): 58 s on one H200.", "TASK single point with a search for lower states in our DFT code, 2 runs (207 to 208 atoms): 91 to 103 s each on 16 vCPUs (AMD EPYC).", "r²SCAN relaxation in our DFT code, 12 runs (208 to 209 atoms): 11 to 20 s each on one H100.", "r²SCAN single point with a search for lower states in our DFT code (209 atoms): 12 s on one H100.", "HSE06 relaxation in our DFT code (209 atoms): 23 s on one H100.", "HISS single point with a search for lower states in our DFT code (209 atoms): 52 s on one H100.", "r²SCAN displacements of hydrogen in our DFT code (209 atoms): 299 s on 16 vCPUs (Intel Xeon 6975P-C)."]}